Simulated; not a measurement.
{"formula": "K3CeP2", "space_group": "Ibam", "property": "magnetic ground state among collinear orders", "method": {"name": "r²SCAN+rVV10", "program": "dft", "known_error": "On compounds of Ce, Yb and the actinides in our tests, it told rightly whether a magnet has a net moment or is an antiferromagnet in 29 of 41, and gave moments to 30 of 43 that have no magnetic order. Its competing phases and elements may have used any of our builds. Put on one zero, their energies agreed within 0.13 meV per atom in nine of ten, but about one magnetic run in fifty ended in another state."}, "notes": ["The moments are spins alone, and a site's is that within a sphere whose radius is about 0.4 of its atom's shortest bond.", "r²SCAN leaves the 4f electron of trivalent Ce at the Fermi level, which can make an insulator a metal. A partly filled 4f shell has several states in r²SCAN, and a calculation can end in one that is up to 0.1 eV per atom above the lowest.", "In our tests on intermetallic compounds and pnictides of trivalent Ce, HSE06 narrowed the gap in over a third, and widened it in most others. So the gap in r²SCAN+rVV10 can be too wide as well as too narrow.", "The moment on Ce is the spin alone, without the orbital moment, which opposes the spin and is usually larger."], "caution": "Some of these results are doubtful; see the notes after them.", "structure": {"cell": {"a": 7.757, "b": 15.077, "c": 7.392}, "sites": [["K", "4a", 0, 0, 0.25], ["K", "8j", 0.2112, 0.3053, 0], ["Ce", "4b", 0.5, 0, 0.25], ["P", "8j", 0.1995, 0.5996, 0]], "relaxed_in": "r²SCAN+rVV10", "starting_structure": "a calculated one from the Open Quantum Materials Database"}, "values": {"magnetic_order": "antiferromagnetic", "kind_of_order_is_decided_in_this_method": true, "net_moment_μB_per_formula_unit": 0.0, "site_moments_μB": {"Ce": [0.93, -0.93]}, "list_of_orders": [{"order": "spins opposed in all of the Ce–Ce pairs at 3.70 Å, all at 7.76 Å and half at 8.48 Å", "energy_meV_per_magnetic_atom": -2.0}, {"order": "the ground state's order (spins opposed in all of the Ce–Ce pairs at 3.70 Å, none at 7.76 Å and all at 8.48 Å)", "energy_meV_per_magnetic_atom": -2.0}, {"order": "spins opposed in all of the Ce–Ce pairs at 3.70 Å, none at 7.76 Å and none at 8.48 Å", "energy_meV_per_magnetic_atom": -1.9}, {"order": "spins opposed in half of the Ce–Ce pairs at 3.70 Å, none at 7.76 Å and half at 8.48 Å", "energy_meV_per_magnetic_atom": -1.0}, {"order": "parallel spins", "energy_meV_per_magnetic_atom": 0}]}, "ground_state": {"method": "r²SCAN+rVV10", "program": "dft", "energy_above_hull_meV_per_atom": 94}, "notes_on_the_results": {"notes": ["By their coarse meshes of k-points, the list's energies can be several meV off.", "Spins are opposed in all of the Ce–Ce pairs at 3.70 Å. The spins form alternating (011) layers, 3.3 Å apart.", "This is the lowest state found from nine collinear starts. The list's distances and energies, per Ce, are from rougher runs with fewer k-points, on the structure relaxed from parallel spins. With the full k-points, and relaxed only where that promised a gain, this state lies 1.9 meV per Ce below parallel spins. Relaxing this order promised next to no gain, so its structure is the one to which the parallel start relaxed. The order that is lowest in the list has no final run to set against this one, so the pattern of the opposed spins is in doubt. The list leaves out further states, from −0.9 up."]}}